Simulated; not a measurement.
{"formula": "Sc2VCo3", "space_group": "P6_3/mmc", "property": "altermagnetism and spin splitting", "method": {"name": "r²SCAN", "program": "dft", "known_error": "Its classing of a given order agreed with a second analysis for all 137 antiferromagnets in our tests, so it is as sure as the calculated order and structure."}, "notes": ["The remaining notes are on the crystal's structure and ground state.", "r²SCAN puts the magnetic metals Cr, Fe and Co too low in energy beside many of their compounds, so one that has been made can seem unstable, most of all where that element is among its competing phases."], "caution": "The crystal's structure or ground state is in some doubt; see the notes after the results.", "values": {"is_altermagnet": false, "largest_spin_moment_within_a_sphere_μB": 0.38}, "structure": {"cell": {"a": 5.041, "c": 7.51}, "sites": [["Sc", "4f", "1/3", "2/3", 0.0608], ["V", "2a", 0, 0, 0], ["Co", "6h", 0.8285, 0.657, 0.25]], "relaxed_in": "r²SCAN", "starting_structure": "a calculated one from the Alexandria database"}, "ground_state": {"method": "r²SCAN", "program": "dft", "energy_above_hull_meV_per_atom": 57, "magnetic_order": "antiferromagnetic", "kind_of_order_is_decided_in_this_method": false}, "notes_on_the_results": {"notes": ["In the calculated order, spins are parallel out to 2.59 Å, and opposed in all of the Co–Co pairs at 4.04 Å and in none at 4.37 Å. The real crystal's pattern can be another.", "It isn't an altermagnet, since an inversion takes one spin's atoms to the other's, which makes the two spins' bands the same at every k-point. None of the orders that were searched is one.", "The remaining notes are on the crystal's structure and ground state.", "The magnetic order is undecided, since the lowest states are too close to rank with confidence. DFT often gives a metal weak moments that the real one lacks, so this one's may not be real."]}}